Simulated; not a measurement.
{"formula": "Ti3Co2Al3", "space_group": "P-62m", "property": "magnetic ground state among collinear orders", "method": {"name": "r²SCAN", "program": "dft", "known_error": "On metals of V to Ni other than oxides and halides in our tests, it told rightly whether a magnet has a net moment or is an antiferromagnet in 82 of 96, made strong magnets' net moments 14% too large on average, and gave moments to 13 of 22 that have no magnetic order. Its competing phases and elements may have used any of our builds. Put on one zero, their energies agreed within 0.13 meV per atom in nine of ten, but about one magnetic run in fifty ended in another state."}, "notes": ["The moments are spins alone, and a site's is that within a sphere whose radius is about 0.4 of its atom's shortest bond.", "r²SCAN puts the magnetic metals Cr, Fe and Co too low in energy beside many of their compounds, so one that has been made can seem unstable, most of all where that element is among its competing phases.", "Plain r²SCAN's moments in the antiferromagnetic metals that we tested were about right where the measured ones are large, but 1 to 2 μB too high where those are about 2 μB or less. Plain r²SCAN also gives moments, small or large, to many metals that have no magnetic order."], "caution": "Some of these results are doubtful; see the notes after them.", "values": {"magnetic_order": "antiferromagnetic", "kind_of_order_is_decided_in_this_method": true, "net_moment_μB_per_formula_unit": 0.0, "site_moments_μB": {"Co": [0.94, -0.94]}, "list_of_orders": [{"order": "the ground state's order (spins opposed in none of the Co–Co pairs at 2.97 Å and all at 3.89 Å)", "energy_meV_per_magnetic_atom": -37}, {"order": "spins opposed in none of the Co–Co pairs at 2.97 Å and 2/3 at 3.89 Å (0.8 μB on Co)", "energy_meV_per_magnetic_atom": -17.8}, {"order": "spins opposed in none of the Co–Co pairs at 2.97 Å and 1/3 at 3.89 Å (0.6 μB on Co)", "energy_meV_per_magnetic_atom": -7.7}, {"order": "parallel spins (0.5 μB on Co)", "energy_meV_per_magnetic_atom": 0}]}, "structure": {"cell": {"a": 6.743, "c": 2.97}, "sites": [["Ti", "3f", 0.4215, 0, 0], ["Co", "2d", "1/3", "2/3", 0.5], ["Al", "3g", 0.7659, 0, 0.5]], "relaxed_in": "r²SCAN", "starting_structure": "a calculated one from the Alexandria database"}, "ground_state": {"method": "r²SCAN", "program": "dft", "energy_above_hull_meV_per_atom": 77}, "notes_on_the_results": {"notes": ["By their coarse meshes of k-points, the list's energies can be several meV off.", "Spins are parallel out to 2.97 Å, and opposed in all of the Co–Co pairs at 3.89 Å and in all at 4.90 Å. The spins form alternating (100) layers, 1.9 to 3.9 Å apart.", "This is the lowest state found from 11 collinear starts. The list's distances and energies, per Co, are from rougher runs with fewer k-points, on the structure relaxed from parallel spins. With the two compared states relaxed and with the full k-points, this state lies 39 meV per Co below parallel spins. The list leaves out further states, from +21 up."]}}